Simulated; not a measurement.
{"formula": "Ba4CaCu2O6(CO3)", "space_group": "Amm2", "property": "vacancy", "of": {"defect": "Cu vacancy", "site": ["Cu", "2b", 0.5, 0, 0.2672], "charge": 0}, "method": {"name": "r²SCAN supercell, relaxed in a fixed cell", "program": "dft", "known_error": "In 25 pure metals the vacancy's energy was 0.3 eV from the measured one on average and up to 1.1 eV off, and five vacancies other than O's in compounds with a gap were 0.2 to 1.1 eV too low; no alloy or metallic compound was checked, and of magnetic compounds only two oxides, whose O vacancies were 0.3 and 0.9 eV too high."}, "notes": ["It is in a supercell of 68 atoms that repeats every 11.5 Å.", "In the compound the chemical potential of Cu is at most its element's, and wherever it is lower, the vacancy costs less by as much.", "Only the neutral defect was calculated, though in a crystal with a gap a charged one may cost less.", "An element's sites are numbered in the order in which the structure lists them."], "caution": "Some of these results are doubtful; see the notes after them.", "structure": {"cell": {"a": 8.188, "b": 8.032, "c": 8.271}, "sites": [["Ba", "8f", 0.2333, 0.2479, 0], ["Ca", "2a", 0, 0, 0.254], ["Cu", "2a", 0, 0, 0.7512], ["Cu", "2b", 0.5, 0, 0.2672], ["C", "2b", 0.5, 0, 0.7776], ["O", "2a", 0, 0, 0.5295], ["O", "2a", 0, 0, 0.9748], ["O", "2b", 0.5, 0, 0.9342], ["O", "4c", 0.2812, 0, 0.2641], ["O", "4c", 0.3624, 0, 0.702], ["O", "4d", 0, 0.2253, 0.7513]], "relaxed_in": "r²SCAN", "starting_structure": "a calculated one from the Materials Project"}, "values": {"formation_energy_with_its_atom_put_in_its_element_eV": 1.99, "the_same_with_no_atom_moved_eV": 2.54, "element_as": "fcc Cu (space group Fm-3m)", "change_of_net_moment_muB": null}, "ground_state": {"method": "r²SCAN", "program": "dft", "energy_above_hull_meV_per_atom": 0, "magnetic_order": "none"}, "notes_on_the_results": {"notes": ["Of the sites that DFT relaxed, the cheapest is Cu2.", "Relaxing moves the nearest atoms: 2 O by 0.18 Å outwards.", "It has no moment in this cell, where both spins share an odd number of electrons equally, though a lone vacancy would have at least one unpaired. A state with 1.0 μB lies 0.08 eV lower in this cell. It was set aside, since it lies higher once each has its estimated correction for band filling. That estimate is rough for such a vacancy, so its moment is unsure. The crystal's gap in r²SCAN is 0.57 eV, and the vacancy leaves 1.0 holes in the valence band or near it. Electrons or holes crowd the band of so small a cell, and an estimate of that, 0.43 eV, has been taken off the energy. Even so, the vacancy's energy can lie 0.5 eV from a lone one's.", "Many real oxides, nitrides and halides trap a hole on one or two anions beside a cation's vacancy, and a functional without exact exchange tends to spread it. So such a vacancy's empty levels may lie much deeper in the gap, and nothing here shows that it is a shallow acceptor.", "A learned potential (PET-OMat) gave DFT its first guess, and found no other low minimum by pushing the atoms around this vacancy. A further starting structure for DFT, on one of the sites, had a new bond between two of the vacancy's anions. That gave no clearly lower form. Also relaxed: Cu2 from a starting structure with bonded anions, 2.00 eV higher (its largest move is O's 1.15 Å, its shortest new contact is O–O at 1.53 Å and its highest filled level lies about 0.9 eV above the valence band). A further site was relaxed only with that potential, which puts Cu1 higher, though it can misrank them.", "The remaining notes are on the crystal's structure and ground state.", "At its size, the gap in r²SCAN is typically 20 to 40% too narrow, by our tests, and can be under half the real one."]}, "run_times": {"this_property": ["The learned potential PET-OMat, relaxations of a supercell with a vacancy (67 atoms, 2 defect positions): 3.1 min on 16 vCPUs (AMD EPYC).", "r²SCAN relaxation in a fixed cell, 5 runs (2×2×2 k-mesh): from 15 s (68 atoms, 6 steps) to 69 s (67 atoms, spin-polarised, 6 steps) on 16 vCPUs, summing to 3.5 min.", "r²SCAN single point, 5 runs (67 atoms): from 30 s (2×2×2 k-mesh, spin-polarised) to 1.7 min (4×4×4 k-mesh) on 16 vCPUs (Intel Xeon), summing to 4.0 min.", "r²SCAN single point, 2 runs: 18 s (17 atoms, 32 k-points) and 47 s (67 atoms, 2×2×2 k-mesh) on 4 vCPUs (Intel Xeon).", "Together these used 2.9 vCPU-hours.", "Its runs, timed or not, include those on the perfect crystal, but not any shared ones behind its element's energy."]}}